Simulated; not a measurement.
{"material": "amorphous Si₉₅B₅ oxynitride with 80% N", "nominal_atomic_percent": {"B": 2.07, "N": 46.81, "O": 11.7, "Si": 39.41}, "how_its_cells_were_made": "The learned potential PET-MAD-S 1.6 cooled 6 melts of about 100 atoms (starting temperature 3800 to 4200 K) at 100 to 120 K/ps, with its pressure corrected to DFT's, to 45% of their starting temperature, and then to 300 K in a few ps. VASP, in r²SCAN+rVV10 without spin, then relaxed each glass's atoms and volume at 0 K. Springs kept the hot anions from pairing. So fast a quench leaves more disorder than a real glass has, and the composition may really crystallise or unmix.", "caution": "Some of these results are doubtful; see the notes after them.", "cell": "Number 1 of 6. One cell's values scatter about the glass's.", "atoms_in_the_cell": {"B": 2, "N": 46, "O": 12, "Si": 39}, "structure": {"method": "A learned potential's quench, last relaxed in r²SCAN+rVV10 by our DFT code.", "cubic_cell_side_angstrom": 10.3, "positions_angstrom": {"B": [[5.5, 8.27, 3.55], [0.51, 9.6, 9.04]], "N": [[4.07, 9.35, 10.22], [5.14, 3.45, 1.79], [7.8, 2.99, 1.56], [7.97, 0.98, 7.36], [1.25, 5.97, 4.05], [9.96, 1.4, 2.32], [7.82, 8.64, 6.36], [1.29, 4.98, 8.71], [6.8, 7.85, 3.86], [4.97, 8.83, 7.65], [4.17, 1.03, 4.14], [5.85, 0.84, 1.76], [3.17, 5.66, 5.68], [4.52, 4.53, 8.04], [6.43, 6.1, 1.94], [9.92, 1.95, 5.22], [9.72, 3.91, 3.49], [7.89, 7.13, 10.04], [6.44, 4.89, 4.02], [9.44, 9.2, 8.78], [0.95, 2.77, 0.09], [2.59, 2.39, 2.1], [9.53, 8.95, 1.25], [8.01, 3.6, 6.15], [8.32, 6.21, 5.15], [3.11, 6.87, 8.78], [10.2, 2.71, 7.75], [9.11, 9.79, 4.0], [3.59, 5.16, 2.76], [7.09, 2.24, 3.92], [6.62, 2.63, 9.67], [9.11, 4.42, 9.9], [5.09, 3.6, 5.84], [1.51, 8.66, 9.36], [10.25, 6.78, 9.65], [1.74, 0.47, 4.08], [4.3, 8.73, 3.37], [0.1, 9.85, 6.36], [4.94, 1.46, 7.77], [5.28, 6.72, 9.75], [8.37, 5.98, 7.6], [0.98, 5.26, 1.5], [3.27, 4.88, 0.35], [1.15, 7.37, 6.96], [2.11, 3.32, 4.47], [0.41, 4.65, 6.13]], "O": [[2.58, 2.92, 7.21], [8.96, 1.63, 9.86], [2.49, 8.67, 5.22], [6.31, 8.59, 1.18], [5.87, 6.42, 6.45], [8.94, 6.32, 2.67], [2.5, 7.63, 1.35], [2.64, 10.2, 7.16], [6.44, 10.19, 4.56], [0.94, 0.58, 9.01], [1.79, 0.09, 1.17], [6.47, 0.02, 9.55]], "Si": [[1.21, 3.8, 7.53], [1.6, 9.01, 6.56], [6.64, 3.52, 5.04], [2.69, 4.95, 4.2], [5.85, 1.02, 3.56], [1.21, 1.65, 1.38], [9.26, 8.14, 10.15], [5.6, 9.89, 0.59], [7.45, 6.95, 6.47], [4.39, 8.02, 8.99], [3.23, 9.74, 4.19], [0.55, 4.51, 10.23], [4.18, 10.23, 7.6], [6.58, 1.28, 8.53], [7.64, 9.11, 4.7], [2.52, 6.02, 1.47], [8.66, 2.61, 2.95], [0.1, 1.9, 9.2], [1.38, 6.92, 8.69], [8.85, 9.68, 7.28], [8.8, 5.95, 9.23], [0.43, 3.4, 4.76], [4.72, 5.26, 6.46], [4.25, 3.0, 7.28], [0.14, 0.36, 4.85], [5.5, 4.92, 2.61], [6.47, 7.07, 0.59], [1.49, 6.21, 5.78], [2.72, 1.87, 3.76], [3.5, 3.7, 1.56], [7.49, 6.25, 3.53], [8.93, 2.24, 6.66], [8.9, 5.07, 6.25], [9.46, 10.06, 2.36], [2.45, 9.06, 0.43], [4.07, 5.57, 9.31], [10.28, 5.47, 2.9], [8.22, 3.04, 10.23], [6.26, 2.39, 1.11]]}}, "density": {"method": "The volume that VASP's r²SCAN+rVV10 gave after the learned potential's quench.", "known_error": "It was 4% from the measured density (root mean square) in 45 oxide glasses and dense films.", "g_per_cm3": 2.97}, "thermal_conductivity": {"method": "Calculated by the harmonic theory of Allen and Feldman, in r²SCAN+rVV10 without spin, by our plane-wave PAW DFT code. That relaxed the cell's atoms again at its volume, to 0.003 eV/Å, and found its force constants by perturbation theory, at 500 eV and Γ. They were interpolated to 4×4×4 wavevectors, with the long-ranged forces of the Born charges. A mode's diffusivity sums its couplings to the others by the heat flux, and we gave that sum's delta function a Gaussian's standard deviation of 1.8 meV, which is four spacings of the lower half of the modes. The modes have Bose–Einstein statistics, and the structure is frozen at every temperature. Anharmonicity, the long free paths of sound waves, any electrons' heat and a film's interfaces are left out.", "known_error": "It usually reads low, and it failed its check on films. For about 55 bulk oxide glasses at room temperature, it gave a median 0.8 of the measured value, and 0.65 to 1.1 for eight in ten. About a quarter of those were measured as diffusivities, which we multiplied by our own heat capacities. For 19 oxide and nitride films the median was 0.8 too, but that range was 0.5 to 1.6, and it predicted the changes between one laboratory's films no better than assuming none. In–Zn and In–Ga–Zn oxides read 0.45 to 0.75, and no oxide of Hf or Zr could be checked. Other temperatures are nearly unchecked, and the cold values can be much lower still, as Si₃N₄'s was at 100 K.", "cautions": ["Some of these results are doubtful; see the notes after them."], "at_300_k_w_per_m_k": 1.36, "along_x_y_and_z_at_300_k_w_per_m_k": [1.41, 1.42, 1.25], "by_temperature_w_per_m_k": {"100 K": 0.488, "150 K": 0.801, "200 K": 1.04, "250 K": 1.23, "300 K": 1.36, "400 K": 1.55, "500 K": 1.66, "600 K": 1.73}, "notes_on_the_results": {"cautions": ["In this cell, halving or doubling the Gaussian changes the value at 100 K by 17%."]}}, "dielectric_response": {"method": "Perturbation theory in r²SCAN+rVV10 by our DFT code, on a shifted 2×2×2 mesh, with the ions' part from the harmonic modes at Γ. One soft mode can dominate that part in a cell.", "known_error": "These weren't themselves checked against measurements. In 356 oxide cells both constants were a median 2% above those of a method in VASP, whose static constant erred by about 25% against measured oxides. That one was 1.6 to 1.8 times too high for five of nine films with much La or Zr, and only 0.4 to 0.6 of the four highest measured constants, those of Nb₂O₅, SrTa₂O₆, LaLuO₃ and a bismuth borate.", "electronic_dielectric_constant": 3.83, "static_dielectric_constant": 7.94, "mean_born_charges_e": {"B": 2.03, "N": -2.38, "O": -2.0, "Si": 3.32}}, "notes_on_the_results": {"caution": ["In this cell, as last relaxed in r²SCAN+rVV10 by our DFT code, boron has only two neighbours within 2 Å at 1 of 2 sites. The learned potential's fast quench often leaves such atoms, which a real glass needn't have. In r²SCAN+rVV10, cells with them typically have a harmonic mode at 1,800 to 2,100 cm⁻¹, which cells without them lack."]}, "run_times": ["r²SCAN+rVV10 relaxation, perturbation theory with a field and Allen–Feldman sums in our DFT code (99 atoms): 311 s on 16 vCPUs (AMD EPYC)."]}